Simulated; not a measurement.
{"material": "amorphous SiO₂/largely crystalline HfO₂ with an oxide layer of 75% Ge and 25% Pm", "family": "dipole layers between amorphous silica and largely crystalline hafnia", "design": {"dopant": "Ge", "codopant": "Pm", "share": 25}, "added_cations_1e14_per_cm2": {"Ge": 5.44, "Pm": 1.81}, "method": "Learned potentials made this structure. NEP89 quenched the two films, and PET-MAD relaxed them, and then, with every mass set to 25 u, melted the middle of the stack at 5000 K, held it at 3200 K for 4.5 ps, cooled it to 1400 K in 9 ps and then to 100 K, and relaxed it. r²SCAN in our DFT code at 500 eV (PAW, Γ point, dipole correction) then relaxed it for up to 12 steps, towards 0.12 eV/Å. Atoms tagged 0 stayed where the potentials put them, and those tagged 2 moved as one body. The undoped stacks' and crystalline oxides' values were calculated beforehand in our DFT code, with the same PAW files. A threshold shift is the vacuum step of a blank, which is the same stack with a layer of HfO₂, less this stack's. The learned potential is poor for open 4f shells, so it melted La in place of Pm, and only the DFT relaxation tells the two apart. There Pm is trivalent, with its 4f electrons held in the core, so their levels are left out of the gap.", "check_against_measurements": "This method missed its check: for six elements, differences between mean shifts were 0.32 V off, where 0.25 was allowed and predicting no change gives 0.44. That supports a large change's direction, and not its size. The other quantities are unchecked. No measured shift was compared for Ge. No measured shift was compared for Pm.", "limits": "There is no silicon channel, gate metal or fixed charge, and the layer was put at the interface by hand. The potentials have no explicit long-range electrostatics. PET-MAD's energies favour large dipoles more than r²SCAN's do, so it probably exaggerates differences between layers. The slab's free faces can set its gap. The melt's height is fixed by an assumed volume for each oxide, which the added thickness mostly repeats.", "note": "This is one small glass. Its step scatters from glass to glass by 0.6 to 1.2 V, depending on the layer, so only the mean of many is a prediction. A state's shares are as our DFT code divides it among the atoms, and another division would give other shares.", "caution": "Some of these results are doubtful; see the notes after them.", "zero_of_the_shifts": "The blank only adds HfO₂ to HfO₂, which should shift nothing, yet its vacuum step lies 0.26 ± 0.05 V from that of the stack with no layer, for an unknown cause. So the zero of these shifts is unsure by about that much, and those from the blank were mostly more negative than the measured ones. This layer's mean shift is negative from the blank and positive from the stack with no layer, so the calculation doesn't show which way it moves a threshold.", "threshold_shift_of_all_cells_V": {"mean": -0.128, "standard_error": 0.075, "cells": 126, "mean_from_the_stack_with_no_layer": 0.147}, "r2SCAN": {"vacuum_step_hafnia_less_silica_eV": -1.206, "slab_gap_eV": 3.681, "highest_filled_state_shares": {"Si": 0.01, "O": 0.96, "Hf": 0.02, "Pm": 0.0, "Ge": 0.01}, "lowest_empty_state_shares": {"Si": 0.06, "O": 0.59, "Hf": 0.06, "Pm": 0.03, "Ge": 0.27}, "threshold_shift_V": -0.659, "largest_force_left_eV_per_angstrom": 0.204, "dopants": {"Ge": {"effective_coordination_number": 4.32, "oxygen_bond_angstrom": 1.79, "share_of_its_oxygens_on_Si": 0.5, "share_of_its_oxygens_on_Hf": 0.46}, "Pm": {"effective_coordination_number": 5.31, "oxygen_bond_angstrom": 2.341, "share_of_its_oxygens_on_Si": 0.5, "share_of_its_oxygens_on_Hf": 0.5}}, "Si_O_Si_bridges": 39, "oxygens_on_one_Si": 18, "O_O_bonds": 0}, "structure_from_the_learned_potentials": {"cell_angstrom": [10.5, 10.5, 29.0], "elements": "Si O O O O Si O Si O O O O O O O O Si O O O O Si Si O Si Si Si Si O O O O O O O O O Si O O O Si Si O O O Si O Si Si Si Si O O Si O O O O O O O Si Si O O Si Si O Si O O O O O O O Hf O O O O O O Hf Hf Hf Hf Hf Hf Hf O O Hf Hf Hf Hf Hf Hf Hf Hf Hf Hf O O O O O Hf O O O Hf O O Hf O O O O O O O O O O O O O Hf O O Hf O O O O O Hf O O O O O Pm O O Ge Ge O O Ge Ge O Ge O O O O Pm Ge O O O O O O", "tags": "00000110011001011111111110001000100000011011111001110100100101001111111022111212111212111222212111111221221221112122111222122212221122221112211211111111111111111111111", "positions_angstrom": [[9.438, 1.567, 7.219], [3.667, 6.087, 7.379], [10.252, 8.343, 5.599], [7.912, 2.169, 7.372], [0.241, 3.894, 8.5], [10.088, 8.042, 12.231], [1.923, 3.692, 12.429], [0.986, 3.529, 7.127], [6.335, 0.138, 7.134], [7.133, 5.851, 11.179], [1.208, 7.886, 12.355], [3.45, 8.221, 8.902], [4.907, 9.695, 5.242], [3.886, 3.643, 10.55], [9.073, 8.654, 8.098], [5.437, 10.004, 13.857], [8.644, 5.652, 13.854], [6.609, 3.37, 11.052], [1.252, 5.129, 10.337], [3.065, 2.802, 15.566], [9.605, 9.437, 12.981], [6.28, 7.074, 10.551], [3.545, 1.538, 14.642], [9.325, 6.806, 12.89], [10.273, 4.966, 9.576], [6.342, 1.71, 7.489], [2.511, 9.424, 8.312], [1.383, 8.343, 5.802], [5.086, 1.307, 11.402], [2.467, 2.821, 7.249], [5.47, 8.047, 7.182], [5.261, 2.635, 6.673], [4.966, 2.022, 13.965], [9.355, 0.16, 6.439], [1.267, 4.969, 6.453], [10.402, 2.577, 6.363], [9.43, 6.233, 8.839], [3.481, 10.419, 5.654], [10.253, 1.352, 8.613], [1.602, 10.141, 9.439], [5.311, 6.474, 9.376], [2.72, 5.62, 6.132], [2.574, 4.521, 11.166], [9.157, 4.24, 10.509], [5.732, 2.051, 9.005], [5.598, 7.881, 11.72], [8.266, 9.591, 16.67], [7.583, 8.795, 5.854], [6.082, 9.27, 6.318], [5.276, 2.642, 10.454], [2.3, 6.844, 12.914], [8.93, 7.697, 9.358], [2.229, 6.995, 5.368], [1.338, 1.757, 10.763], [9.071, 9.065, 6.51], [2.196, 9.582, 5.083], [5.604, 6.046, 20.031], [1.453, 8.596, 7.408], [3.56, 4.339, 5.466], [7.393, 7.932, 9.746], [3.37, 10.364, 7.294], [9.84, 8.078, 10.638], [4.518, 7.212, 8.191], [3.714, 2.834, 6.152], [5.278, 8.487, 16.379], [9.726, 5.252, 14.958], [9.216, 0.429, 12.386], [7.796, 4.415, 11.391], [7.2, 9.969, 15.557], [0.456, 0.711, 9.891], [3.109, 5.921, 11.845], [3.457, 1.497, 5.223], [0.359, 9.832, 21.89], [3.863, 2.058, 22.098], [10.284, 5.748, 17.9], [0.674, 3.217, 18.39], [7.345, 1.061, 18.357], [7.362, 0.586, 23.479], [5.515, 3.495, 20.215], [7.358, 9.832, 21.892], [3.974, 6.441, 18.215], [9.113, 6.001, 20.035], [2.238, 3.453, 20.24], [5.61, 6.993, 23.91], [7.322, 4.92, 19.758], [3.861, 0.584, 23.477], [8.973, 2.197, 18.293], [7.415, 10.182, 19.829], [2.313, 7.59, 18.568], [2.11, 8.423, 22.374], [9.111, 3.176, 22.394], [9.108, 4.55, 23.864], [2.111, 1.736, 23.914], [9.077, 7.4, 18.448], [5.61, 8.423, 22.374], [0.363, 10.005, 19.812], [0.108, 4.457, 16.43], [5.641, 2.169, 18.449], [5.592, 7.66, 18.384], [3.972, 4.926, 19.753], [3.792, 10.331, 19.896], [7.359, 5.842, 23.489], [3.86, 5.843, 23.488], [2.11, 5.056, 16.563], [9.109, 6.992, 23.91], [5.609, 9.797, 23.841], [7.284, 6.45, 18.225], [2.108, 4.55, 23.863], [5.611, 3.175, 22.395], [10.197, 1.567, 13.068], [4.279, 5.616, 15.436], [1.95, 0.793, 20.416], [0.36, 5.842, 23.487], [5.598, 0.749, 20.003], [3.858, 4.583, 21.909], [0.361, 0.586, 23.478], [9.282, 0.735, 19.854], [7.656, 0.839, 12.622], [3.331, 7.632, 13.939], [0.359, 4.584, 21.908], [5.61, 4.551, 23.863], [7.36, 4.585, 21.908], [2.122, 8.726, 20.289], [0.36, 2.061, 22.099], [9.113, 9.795, 23.842], [2.109, 6.992, 23.908], [9.228, 8.294, 16.428], [3.86, 7.306, 22.093], [0.359, 7.306, 22.091], [9.11, 8.422, 22.375], [9.461, 2.929, 16.526], [9.144, 3.437, 20.132], [2.112, 3.175, 22.394], [9.111, 1.735, 23.916], [7.36, 7.306, 22.092], [7.362, 2.06, 22.1], [1.111, 0.654, 18.134], [4.397, 3.891, 17.894], [0.279, 4.774, 19.798], [5.613, 1.735, 23.917], [2.111, 9.798, 23.843], [2.01, 5.946, 19.75], [9.069, 8.683, 20.168], [3.855, 9.831, 21.89], [5.757, 7.597, 13.972], [7.326, 6.194, 14.528], [7.507, 9.012, 18.085], [5.894, 0.904, 12.908], [2.71, 6.554, 15.387], [2.061, 7.758, 16.464], [7.308, 3.531, 18.291], [1.925, 2.036, 19.085], [1.284, 2.081, 12.475], [9.336, 0.276, 16.962], [3.665, 4.228, 16.363], [3.782, 9.014, 18.418], [3.59, 1.557, 18.685], [2.326, 1.227, 13.582], [1.644, 5.926, 14.11], [0.866, 9.864, 16.228], [5.361, 10.195, 15.813], [3.51, 0.13, 15.482], [5.77, 8.719, 20.126], [5.433, 1.218, 16.692], [9.686, 0.295, 10.829], [0.449, 8.539, 18.351], [8.302, 4.341, 12.923]]}, "structure_after_r2SCAN": {"cell_angstrom": [10.5, 10.5, 29.0], "elements": "Si O O O O Si O Si O O O O O O O O Si O O O O Si Si O Si Si Si Si O O O O O O O O O Si O O O Si Si O O O Si O Si Si Si Si O O Si O O O O O O O Si Si O O Si Si O Si O O O O O O O Hf O O O O O O Hf Hf Hf Hf Hf Hf Hf O O Hf Hf Hf Hf Hf Hf Hf Hf Hf Hf O O O O O Hf O O O Hf O O Hf O O O O O O O O O O O O O Hf O O Hf O O O O O Hf O O O O O Pm O O Ge Ge O O Ge Ge O Ge O O O O Pm Ge O O O O O O", "tags": "00000110011001011111111110001000100000011011111001110100100101001111111022111212111212111222212111111221221221112122111222122212221122221112211211111111111111111111111", "positions_angstrom": [[9.438, 1.567, 7.219], [3.667, 6.087, 7.379], [10.252, 8.343, 5.599], [7.912, 2.169, 7.372], [0.241, 3.894, 8.5], [10.152, 7.98, 12.121], [1.891, 3.645, 12.537], [0.986, 3.529, 7.127], [6.335, 0.138, 7.134], [7.002, 5.75, 11.193], [1.24, 7.854, 12.474], [3.45, 8.221, 8.902], [4.907, 9.695, 5.242], [3.827, 3.557, 10.601], [9.073, 8.654, 8.098], [5.952, 10.119, 13.859], [8.704, 5.692, 13.701], [6.557, 3.268, 11.124], [1.177, 5.037, 10.42], [3.545, 3.025, 15.508], [9.499, 9.294, 12.854], [6.312, 7.068, 10.581], [3.915, 1.68, 14.644], [9.426, 6.626, 12.544], [10.222, 4.933, 9.588], [6.342, 1.71, 7.489], [2.511, 9.424, 8.312], [1.383, 8.343, 5.802], [5.101, 1.189, 11.339], [2.467, 2.821, 7.249], [5.47, 8.047, 7.182], [5.261, 2.635, 6.673], [5.234, 2.14, 13.793], [9.355, 0.16, 6.439], [1.267, 4.969, 6.453], [10.402, 2.577, 6.363], [9.43, 6.233, 8.839], [3.481, 10.419, 5.654], [10.253, 1.352, 8.613], [1.654, 10.184, 9.431], [5.359, 6.525, 9.364], [2.72, 5.62, 6.132], [2.508, 4.436, 11.226], [9.053, 4.195, 10.445], [5.72, 2.052, 8.995], [5.638, 7.924, 11.719], [9.08, 9.934, 16.493], [7.583, 8.795, 5.854], [6.082, 9.27, 6.318], [5.234, 2.583, 10.455], [2.363, 6.823, 12.967], [9.02, 7.708, 9.366], [2.229, 6.995, 5.368], [1.415, 1.747, 10.825], [9.071, 9.065, 6.51], [2.196, 9.582, 5.083], [6.444, 6.365, 19.854], [1.453, 8.596, 7.408], [3.56, 4.339, 5.466], [7.529, 7.899, 9.907], [3.37, 10.364, 7.294], [10.087, 8.108, 10.514], [4.518, 7.212, 8.191], [3.714, 2.834, 6.152], [6.05, 8.73, 16.23], [9.791, 5.434, 14.833], [9.32, 0.347, 12.363], [7.735, 4.352, 11.398], [7.966, 10.368, 15.443], [0.52, 0.749, 9.886], [3.056, 5.831, 11.898], [3.457, 1.497, 5.223], [1.207, 10.198, 21.728], [4.711, 2.425, 21.936], [10.978, 5.988, 17.655], [1.393, 3.38, 18.408], [8.16, 1.376, 18.154], [8.21, 0.952, 23.317], [6.369, 3.83, 20.018], [8.205, 10.198, 21.73], [4.794, 6.744, 18.065], [9.989, 6.361, 19.871], [3.122, 3.81, 20.068], [6.457, 7.359, 23.748], [8.19, 5.228, 19.578], [4.709, 0.951, 23.316], [9.822, 2.517, 18.073], [8.254, 10.517, 19.654], [3.165, 7.923, 18.465], [2.958, 8.79, 22.213], [9.958, 3.543, 22.232], [9.956, 4.917, 23.702], [2.959, 2.102, 23.752], [9.911, 7.719, 18.276], [6.458, 8.789, 22.212], [1.186, 10.331, 19.662], [0.705, 4.908, 15.995], [6.475, 2.482, 18.269], [6.438, 7.943, 18.276], [4.804, 5.239, 19.582], [4.611, 10.683, 19.742], [8.207, 6.209, 23.327], [4.707, 6.209, 23.327], [2.782, 5.3, 16.615], [9.957, 7.358, 23.748], [6.456, 10.163, 23.68], [8.134, 6.755, 18.075], [2.956, 4.917, 23.701], [6.459, 3.541, 22.233], [10.399, 1.31, 13.155], [4.752, 5.778, 15.169], [2.773, 1.144, 20.323], [1.207, 6.208, 23.326], [6.434, 1.072, 19.825], [4.706, 4.949, 21.748], [1.209, 0.952, 23.316], [10.123, 1.089, 19.644], [7.834, 0.983, 12.443], [3.498, 7.663, 13.803], [1.207, 4.95, 21.746], [6.458, 4.917, 23.701], [8.208, 4.951, 21.746], [2.968, 9.092, 20.138], [1.208, 2.427, 21.937], [9.961, 10.162, 23.681], [2.957, 7.358, 23.746], [10.067, 8.648, 16.235], [4.708, 7.673, 21.931], [1.207, 7.672, 21.929], [9.958, 8.788, 22.213], [10.474, 3.19, 16.302], [9.908, 3.814, 19.993], [2.96, 3.541, 22.233], [9.959, 2.101, 23.754], [8.208, 7.672, 21.93], [8.21, 2.427, 21.938], [2.032, 0.868, 18.021], [5.224, 4.197, 17.673], [1.102, 5.082, 19.611], [6.461, 2.102, 23.755], [2.959, 10.164, 23.681], [2.807, 6.284, 19.594], [9.897, 9.039, 20.011], [4.703, 10.197, 21.728], [5.867, 7.766, 13.92], [7.453, 6.414, 14.304], [8.342, 9.326, 17.909], [6.109, 0.987, 12.766], [3.2, 6.694, 15.389], [2.816, 8.041, 16.389], [8.169, 3.85, 18.078], [2.745, 2.338, 18.977], [1.418, 1.972, 12.569], [10.169, 0.601, 16.816], [4.29, 4.417, 16.242], [4.672, 9.314, 18.315], [4.419, 1.906, 18.561], [2.535, 1.296, 13.763], [1.867, 5.981, 14.34], [1.682, 10.142, 16.176], [6.134, 10.439, 15.722], [4.038, 0.323, 15.512], [6.664, 9.033, 19.989], [6.118, 1.49, 16.522], [9.794, 0.274, 10.817], [1.274, 8.819, 18.233], [8.295, 4.303, 12.916]]}, "notes_on_the_results": {"known_limit": "Where our DFT code holds a lanthanide's 4f shell in the core, it uses pslibrary's PAW files with an added f projector. That projector was set by agreement with VASP, so a repeat in VASP isn't wholly independent. "}, "run_times": ["melt and quench of 2 cells with the learned potential PET-MAD, 64 runs (167 atoms): 2,065 to 4,726 s each on 4 vCPUs (AMD EPYC, Intel Xeon).", "r²SCAN relaxation in our DFT code, 127 runs (167 atoms): 105 to 1,175 s each on 16 vCPUs (AMD EPYC, Intel Xeon).", "HSE06 single point in our DFT code, 4 runs (167 atoms): 451 to 855 s each on 16 vCPUs (AMD EPYC)."]}